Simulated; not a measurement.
{"formula": "Sr2MnTiO6", "space_group": "Fm-3m", "property": "relaxed structure and formation energy", "method": {"name": "r²SCAN+U (U = 1.7 eV on Mn and 1.4 eV on Ti)", "program": "dft", "known_error": "On oxides and halides with a U in our tests, it missed measured formation enthalpies by 0.03 eV per atom and volumes by 1% on average. Its competing phases and elements may have used any of our builds. Put on one zero, their energies agreed within 0.13 meV per atom in nine of ten, but about one magnetic run in fifty ended in another state."}, "notes": ["A learned potential took the relaxation's first steps, and DFT finished it. No distortion of lower symmetry was looked for, except any that an order of spins or orbitals brings, so the crystal may be unstable against one.", "The hull is built from a list of measured and predicted phases of these elements, in the same method. Most of those were relaxed by a learned potential and then loosely by DFT, which in a few left the potential's cell as it was.", "The energies of the metals with a U, and of O₂, F₂ and Cl₂, each have a shift that is fitted to measured formation enthalpies.", "The formation energy is relative to fcc Sr (ferromagnetic in r²SCAN, unlike the real metal; the moments lower that metal by about 8 meV per Sr atom), Mn's fitted energy, Ti's fitted energy and O₂'s fitted energy.", "The relaxed crystal is itself among the listed phases, one from the Materials Project.", "Its gap is called direct or indirect in the zone of the magnetic cell, which is twice as large as the crystal's primitive cell and folds its bands.", "In our tests on oxides, the gap in r²SCAN with a U missed measured ones by 0.5 eV on average, and was about as often too wide as too narrow.", "r²SCAN+U can choose the wrong magnetic order, or give one to a crystal that really has none."], "caution": "Some of these results are doubtful; see the notes after them.", "structure": {"cell": {"a": 7.702}, "sites": [["Sr", "8c", 0.25, 0.25, 0.25], ["Mn", "4a", 0, 0, 0], ["Ti", "4b", 0.5, 0.5, 0.5], ["O", "24e", 0.2465, 0, 0]], "relaxed_in": "r²SCAN+U (U = 1.7 eV on Mn and 1.4 eV on Ti)", "before_relaxation": {"source": "a calculated one from the Materials Project", "space_group": "Fm-3m", "cell": {"a": 7.787}, "sites": [["Sr", "8c", 0.25, 0.25, 0.25], ["Mn", "4a", 0, 0, 0], ["Ti", "4b", 0.5, 0.5, 0.5], ["O", "24e", 0.2475, 0, 0]]}}, "values": {"formation_energy_eV_per_atom": -3.01, "energy_above_hull_meV_per_atom": 0, "band_gap_eV": 1.63, "gap_is_direct": true, "least_direct_gap_eV": 1.63, "density_g_per_cm3": 5.44, "volume_Å3_per_atom": 11.42, "magnetic_order": "antiferromagnetic", "kind_of_order_is_decided_in_this_method": true, "net_moment_μB_per_formula_unit": 0.0, "dimensions_of_bonding": 3, "is_polar": false, "nearest_neighbours_Å": {"Mn–O": 1.9, "Ti–O": 1.95, "Sr–O": 2.72}, "neighbours": {"Sr": "12 O at 2.72 Å [SrO₁₂ cuboctahedron]", "Mn": "6 O at 1.90 Å [MnO₆ octahedron]", "Ti": "6 O at 1.95 Å [TiO₆ octahedron]", "O": "1 Mn at 1.90 Å, 1 Ti at 1.95 Å (Mn–O–Ti 180°) and 4 Sr at 2.72 Å"}, "shortest_distances_of_other_pairs_Å": {"Sr–Mn": 3.33, "Sr–Ti": 3.33, "Sr–Sr": 3.85, "Mn–Ti": 3.85}, "lowest_mixture_of_other_formulas": [{"formula": "Sr3MnTi2O9", "space_group": "P-3m1", "share_of_atoms": 0.75, "formation_energy_eV_per_atom": -3.16, "structure_is_from": "Alexandria"}, {"formula": "SrMnO3", "space_group": "C222_1", "share_of_atoms": 0.25, "formation_energy_eV_per_atom": -2.551, "structure_is_from": "the Materials Project"}], "energy_above_that_mixture_meV_per_atom": -2}, "notes_on_the_results": {"notes": ["Through its 12 O, Sr shares faces with 6 Sr, 4 Mn and 4 Ti, and corners with 12 Sr. Through its 6 O, Mn shares faces with 8 Sr, and corners with 6 Ti. Through its 6 O, Ti shares faces with 8 Sr, and corners with 6 Mn.", "Another structure of this formula, one from the Materials Project in space group P4/mmm, lies 10 meV per atom above the crystal.", "In rougher runs, whose k-points may differ, another magnetic order lies only 1.3 meV per Mn above the one that is given, and has a gap in r²SCAN+U that is about 0.5 eV wider.", "Occupations of the d shells' natural orbitals, out of 1 for each spin, with U = 1.7 eV on Mn and 1.4 eV on Ti: Mn, majority 0.99 × 3, 0.46 × 2 and minority 0.32 × 2, 0.15 × 3; Ti, 0.28 × 2, 0.20 × 3 in both spins."]}, "run_times": {"relaxation_and_ground_state": ["The learned potential PET-OMat, first guess at the structure, which DFT may not use (10 atoms): 9 s on 4 vCPUs (AMD EPYC).", "r²SCAN+U single point, 7 runs (spin-polarised): from 7 s (10 atoms, 4×4×4 k-mesh, light settings) to 16 s (20 atoms, 32 k-points, light settings) on 4 vCPUs (AMD EPYC), summing to 83 s.", "r²SCAN+U single point (20 atoms, 216 k-points, spin-polarised): 11 s on 16 vCPUs (AMD EPYC).", "r²SCAN+U relaxation (10 atoms, 5×5×5 k-mesh, spin-polarised, 5 steps): 15 s on 4 vCPUs (AMD EPYC).", "r²SCAN+U single point (10 atoms, 4×4×4 k-mesh, light settings): 5 s on 4 vCPUs (AMD EPYC).", "r²SCAN+U single point with band energies, 2 runs (20 atoms, 216 k-points, spin-polarised): 15 s (bands at 8 k-points) and 17 s (bands at 48 k-points) on 16 vCPUs (AMD EPYC).", "Together these used 19 vCPU-minutes."]}}